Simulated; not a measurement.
{"formula": "ZnSnN2", "space_group": "I-42d", "property": "point defect", "of": {"defect": "Sn vacancy"}, "method": {"name": "HSE06 supercell at one k-point, with the atoms held where r²SCAN left them after a search in PBEsol, and corrected for its size", "program": "VASP 6.6.1, with our DFT code for the band gap and the permittivities, and pydefect 0.10.1 for the correction", "known_error": "This sort of defect wasn't checked systematically, but donors' levels deeper than 0.1 eV were 0.3 eV from measured ones on average, and anion vacancies' 0.5 eV."}, "notes": ["Charges from +2 to −4 were calculated, in a supercell of 64 atoms whose images lie 9.5 Å apart. There, at one mean-value k-point, away from Γ, VASP relaxed 45 defect structures with PBEsol, and then, with r²SCAN, the best at each charge that the defect held. A relaxation stops, often at its first step in the second functional, once it is predicted to gain under 4 meV more in the first or 8 meV in the second, and that gain is counted. One that runs out of steps may have up to 50 meV left. The size correction (after Kumagai and Oba) uses a static permittivity of 12.5 to 12.8 by axis, from our DFT code's perturbation theory with r²SCAN. That functional gives this crystal a direct gap of only 0.39 eV, so the permittivity is a rough one, from a coarse k-mesh that avoids the points of high symmetry.", "VASP then ran HSE06 on three of the defect's structures and on the perfect cell, with the atoms held. Those are the states that were stable in r²SCAN or might become so, and the hybrid hasn't tested any other charge. The valence-band top is the perfect cell's highest level, moved by r²SCAN's step from its k-point to the true top, and the gap of 1.2 eV is HSE06's by our DFT code. These values leave out spin–orbit coupling, which hardly changes the ground state's gap.", "At a charge of −2 or above, the vacancy's holes can bond the anions around it in many ways. So further starting structures brought those anions together, or moved one towards the empty site. The most promising new structures, if any, were also relaxed in r²SCAN, and count where it finds them clearly lower. A still lower one isn't ruled out.", "A shallow level's depth isn't the hybrid's own, since the model takes its mass and permittivity from the study in r²SCAN."], "caution": "Some of these results are doubtful; see the notes after them.", "structure": {"cell": {"a": 4.745, "c": 9.575}, "sites": [["Zn", "4a", 0, 0, 0], ["Sn", "4b", 0, 0, 0.5], ["N", "8d", 0.2468, 0.25, 0.125]], "relaxed_in": "r²SCAN", "starting_structure": "a calculated one from the Open Quantum Materials Database"}, "values": {"host_band_gap_eV": 1.17, "stable_charges": [2, 1, 0], "transition_levels": [{"charges": "+2/+1", "above_valence_band_eV": 1.14, "below_conduction_band_eV": 0.03, "kind": "shallow donor"}, {"charges": "+1/0", "above_valence_band_eV": 1.17, "below_conduction_band_eV": 0.0, "kind": "shallow donor"}]}, "ground_state": {"method": "r²SCAN", "program": "our DFT code", "energy_above_hull_meV_per_atom": 8, "magnetic_order": "none"}, "notes_on_the_results": {"notes": ["As the Fermi level rises through the gap, the defect's charge goes from +2 to +1, then 0. (+2/+1) is shallow: no deeper state of its electron was found, and a hydrogen-like model with a calculated band mass of 0.087 free-electron masses binds it by roughly 0.03 eV. (+1/0) is shallow: no deeper state of its electron was found, and a hydrogen-like model with a calculated band mass of 0.087 free-electron masses binds it by under 0.01 eV. No negative state was found to be stable in the gap.", "Counting from the valence-band top, the study from r²SCAN's energies, in the same gap, has (+2/+1) at 1.13 eV; (+1/0) not settled.", "At a charge of +2, one N atom nearby moves 2.7 Å, into the empty site, and then has 3 N at 1.38 Å.", "At a charge of 0, HSE06 leaves a force of 1.2 eV/Å, net of any in the perfect cell, on an atom of a localised state that misses being stable by 0.27 eV, so that state might gain up to some tenths of an eV by relaxing.", "At a charge of +2 it has in effect become N on Sn's site beside a vacancy of N. No barrier to that change was calculated, so a plain vacancy may persist, with other levels. Only the nearest neighbours are listed, so longer bonds may be left out.", "The remaining notes are on the crystal's structure and ground state.", "The crystal lies 8 meV per atom above another structure of this formula, one from the Materials Project in space group Pna2_1.", "In r²SCAN, a gap as narrow as this crystal's is often half the real one, or less."]}, "run_times": {"this_property": ["Our DFT code, r²SCAN single point (8 atoms, 75 k-points): 5 s on 4 vCPUs (AMD EPYC).", "Our DFT code, HSE06 single point (8 atoms, 147 k-points): 7.5 min on 16 vCPUs (AMD EPYC).", "Our DFT code, r²SCAN single point with band energies (8 atoms, 6×6×6 k-mesh, bands at 4 k-points): 9 s on 4 vCPUs (AMD EPYC).", "Our DFT code, r²SCAN DFPT permittivity and Born charges with their ground state (8 atoms, 75 k-points): 3.1 min on 4 vCPUs (AMD EPYC).", "Our DFT code, r²SCAN DFPT Γ-point phonons with their ground state (8 atoms, 75 k-points): 10 min on 4 vCPUs (AMD EPYC).", "pydefect, finite-size charge corrections, 44 runs: 2 to 4 s each on 4 vCPUs, summing to 1.9 min.", "Its runs, timed or not, include those on the perfect crystal, and the semilocal search for the defect's structures."]}}